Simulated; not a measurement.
{"step": "CH2CH* + O* → C2H2* + OH*", "face": "Ir(100)", "about": "Part of a network of reactions for the thermal atomic layer deposition of Ir on itself. The slab was cut from the crystal at rev-vdW-DF2's lattice (a = 3.859 Å), and is 7.7 Å thick, with its lowest 60% of atoms held. In rev-vdW-DF2 its surface energy is 22% above that of the lowest face that was tried, (111). In rev-vdW-DF2's tests of this slab with Cl, CO and an adatom, a finer k-mesh than the energies' moved an energy of adsorption by up to 0.009 eV (0.5%), a wider cell (where the site was the same) by 0.02 eV (0.9%), and more held layers by 0.06 eV (3.3%), where the percentages are of those energies' mean size. This face is as it was cut. A real clean Ir(100) takes on a denser, nearly hexagonal top layer, which many adsorbates undo, and which wasn't calculated.", "method": "Plane-wave PAW DFT in our DFT code. rev-vdW-DF2 made the structures and vibrations, from starts that learned potentials proposed, and r²SCAN+rVV10, optB88-vdW and RPBE are single points on those structures. optB88-vdW is close kin to rev-vdW-DF2, so their agreement shows little, and RPBE has no dispersion, so it binds large fragments too weakly. A star marks what is adsorbed. Each fragment is alone in its cell on a clean face, where a film that grows is crowded and rough. Energies are electronic, with no zero-point energy unless they say so. The slab is Ir80, with its lowest 48 atoms held, in a cell of 1.19 nm² by 25 Å, with a dipole correction. Its k-mesh is 2×2 shifted for structures and 3×3 shifted for energies, which are extrapolated from a Gaussian smearing of 0.2 eV. Each energy had a search for lower electronic states. rev-vdW-DF2's also tested for a magnet, and the other methods have spin only where it found one. Wavenumbers are with the slab held still, so by the reduced mass the stretch of a bond to one of its atoms is too low, by up to about half where that atom is much the lighter. Reactants and products are each at their lowest found, and apart, from runs that aren't among those timed here. Atoms count as bonded within 1.22 times the sum of their covalent radii plus 0.1 Å, and hollows of different stacking aren't told apart.", "search": "The learned potential PET-MAD began 18 scans and 40 guesses with the bonds half made, and refined the lowest, which it also tried at 24 other places. Another learned potential climbed from 32 copies of the lowest tops. DFT tried 2 of the lowest paths, and a lower one may exist. Moves between sites and conformers are taken to be faster than the step. One calculator jumped between all these structures, which is the likely cause of any warning on its trajectory's energy.", "known_errors": ["Against 15 barriers of small molecules on Ru, Rh, Ir and NiAl, derived from measurements (three are those of functionals that match molecular beams, one of them RPBE), the mean absolute error was 0.41 eV (46% of the mean size) in rev-vdW-DF2, 0.50 (55%) in r²SCAN+rVV10, 0.35 (39%) in optB88-vdW and 0.16 (18%) in RPBE. On average rev-vdW-DF2 put the 7 from the gas 0.56 eV (77%) too low, the 5 splittings on the surface 0.29 eV (31%) too low and the 3 recombinations 0.28 eV (22%) too high. In rev-vdW-DF2, 29 differences between them of over 0.2 eV (0.87 on average) were 58% off, and 86% had the right sign. So rev-vdW-DF2 missed our pass mark (0.2 eV and 25%, with differences under 50% off and 85% right in sign). RPBE met it. Trends between faces are barely tested. No measured case had a halogen, a precursor or a large ligand, or was on Mo or a silicide.", "A random 162 steps were searched again on PET-MAD alone, about three times as hard and from another seed. In rev-vdW-DF2 its top was over 0.1 eV lower (about 14% of a typical barrier) in 24, and that much higher in 11. Only 10 of the lower ones were converged saddles that lead to the products, and those were at most 0.5 eV lower.", "As a test of the program alone, VASP made r²SCAN+rVV10 single points on the same structures for 1099 steps of smaller fragments without spin. Its barriers differed from our DFT code's by a mean 0.004 eV (0.6% of their mean size), and by at most 0.03."], "outcome": "The top is a saddle that was converged on DFT's forces, with a negative curvature along its mode. DFT relaxations from its two sides gave the structures before and after it. Those could stop at 0.05 eV/Å, so either may be a shelf and no true minimum.", "top_above_the_reactants_eV": {"rev-vdW-DF2": 0.96, "r²SCAN+rVV10": 1.06, "optB88-vdW": 0.89, "RPBE": 0.93, "range": "0.17 eV, 18% of their mean size (0.17 eV without RPBE)"}, "reaction_energy_eV": {"rev-vdW-DF2": -0.79, "r²SCAN+rVV10": -0.84, "optB88-vdW": -0.8, "RPBE": -0.81, "range": "0.05 eV, 6% of their mean size (0.05 eV without RPBE)", "signs": "agree"}, "rates": {"about": "By transition-state theory, at kT/h over the highest in free energy of the top and the two sides, with no tunnelling, diffusion or count of equivalent paths. Where two fragments meet, a constant is per site, and is to be multiplied by both coverages. The adsorbate's atoms vibrate harmonically on a rigid slab, with imaginary modes and those under 50 cm⁻¹ raised to that, which understates the entropy of what is loosely bound.", "°C": [200, 300, 400], "forward": {"rev-vdW-DF2_zero_point_change_to_the_top_eV": -0.04, "rev-vdW-DF2_prefactor_over_the_top_at_300_°C_per_s": "9.3e+12", "log10_rate_constant_per_s": {"rev-vdW-DF2": [3.2, 4.9, 6.2], "r²SCAN+rVV10": [2.1, 4.1, 5.4], "optB88-vdW": [3.9, 5.5, 6.7], "RPBE": [3.5, 5.2, 6.4], "range": [1.8, 1.4, 1.3], "range_without_RPBE": [1.8, 1.4, 1.3]}}, "backward": {"rev-vdW-DF2_zero_point_change_to_the_top_eV": -0.14, "rev-vdW-DF2_prefactor_over_the_top_at_300_°C_per_s": "8.4e+12", "log10_rate_constant_per_s": {"rev-vdW-DF2": [-4.2, -1.2, 0.9], "r²SCAN+rVV10": [-5.8, -2.5, -0.2], "optB88-vdW": [-3.7, -0.7, 1.3], "RPBE": [-4.1, -1.1, 1.0], "range": [2.1, 1.8, 1.5], "range_without_RPBE": [2.1, 1.8, 1.5]}}}, "in_rev-vdW-DF2": {"apart": {"CH2CH*": "C to 2 Ir (×2); H to 1 Ir", "O*": "O to 2 Ir", "C2H2*": "C to 2 Ir (×2)", "OH*": "O to 2 Ir"}, "along_the_path": {"before": {"eV_against_the_top_on_the_structures_mesh": -0.64, "parting_C3–H5_Å": 1.09, "forming_H5–O6_Å": 2.03, "bonded": "C to 2 Ir; C to 1 Ir; O to 2 Ir"}, "top": {"eV_against_the_top_on_the_structures_mesh": 0.0, "parting_C3–H5_Å": 1.31, "forming_H5–O6_Å": 1.32, "bonded": "C to 1 Ir (×2); O to 2 Ir"}, "after": {"eV_against_the_top_on_the_structures_mesh": -1.71, "parting_C3–H5_Å": 3.34, "forming_H5–O6_Å": 0.98, "bonded": "C to 2 Ir (×2); O to 2 Ir"}}, "at_the_top": {"bonds_to_the_slab_Å": {"C1–Ir(s)": [1.97], "C3–Ir(s)": [2.11], "O6–Ir(s)": [2.0, 2.01]}, "own_bonds_Å": {"C1–H2": 1.1, "C1–C3": 1.39, "C3–H4": 1.1, "C3–H5": 1.31}, "bader_charge_e": -0.75, "bader_charges_e": {"C1": -0.17, "H2": 0.09, "C3": -0.27, "H4": 0.07, "H5": 0.37, "O6": -0.83}, "work_function_eV": {"clean": 5.81, "with_it": 5.42}, "d_band_centre_of_the_bonded_atoms_when_clean_eV": -2.02, "largest_move_of_a_slab_atom_Å": 0.12, "wavenumbers_cm-1": "1185i 149 188 293 380 454 473 567 652 724 842 957 1051 1126 1263 1314 2987 3010", "structure_Å": "C1 0.00 0.00 1.90; H2 -0.40 0.62 2.72; C3 0.45 -1.31 2.02; H4 0.25 -1.94 2.90; H5 1.73 -1.05 1.93; O6 2.94 -0.79 1.48; Ir(s) 0.22 0.65 0.06; Ir(s) 0.27 -2.13 0.08; Ir(s) 3.02 0.67 0.11; Ir(s) 3.05 -2.20 0.07"}}, "run_times": ["a search for a fragment's poses with the learned potential PET-MAD (85 atoms): 226 s on 16 vCPUs (Intel Xeon).", "a search for a step's saddles with the learned potential PET-MAD (86 atoms): 2,319 s on 16 vCPUs (Intel Xeon).", "rev-vdW-DF2 search for a saddle and its ends in our DFT code, with the learned potential PET-MAD choosing the steps, 2 runs (86 atoms): 680 to 1,566 s each on 16 vCPUs (AMD EPYC, Intel Xeon).", "rev-vdW-DF2 relaxation of a slab in our DFT code (80 atoms): 58 s on 16 vCPUs (Intel Xeon).", "rev-vdW-DF2 single point on a slab in our DFT code, with a search for lower electronic states, 3 runs (80 to 86 atoms): 29 to 641 s each on 16 vCPUs (AMD EPYC).", "r²SCAN+rVV10 single point on a slab in our DFT code, with a search for lower electronic states, 2 runs (80 to 86 atoms): 193 to 260 s each on 16 vCPUs (AMD EPYC).", "optB88-vdW single point on a slab in our DFT code, with a search for lower electronic states, 2 runs (80 to 86 atoms): 49 to 220 s each on 16 vCPUs (AMD EPYC, Intel Xeon).", "RPBE single point on a slab in our DFT code, with a search for lower electronic states, 2 runs (80 to 86 atoms): 56 to 120 s each on 16 vCPUs (AMD EPYC, Intel Xeon).", "searches for saddles and their ends with a learned potential, and not DFT (86 atoms): 16 s on one shared H100.", "rev-vdW-DF2 force constants of an adsorbate by finite differences in our DFT code (86 atoms): 909 s on 16 vCPUs (Intel Xeon)."]}